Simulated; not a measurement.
{"material": "amorphous SiO₂/largely crystalline HfO₂ with an oxide layer of 50% Eu and 50% La", "family": "dipole layers between amorphous silica and largely crystalline hafnia", "design": {"dopant": "La", "codopant": "Eu", "share": 50}, "added_cations_1e14_per_cm2": {"Eu": 3.63, "La": 3.63}, "method": "Learned potentials made this structure. NEP89 quenched the two films, and PET-MAD relaxed them, and then, with every mass set to 25 u, melted the middle of the stack at 5000 K, held it at 3200 K for 4.5 ps, cooled it to 1400 K in 9 ps and then to 100 K, and relaxed it. r²SCAN in VASP at 420 eV (PAW, Γ point, dipole correction) then relaxed it for up to 12 steps, towards 0.12 eV/Å. Atoms tagged 0 stayed where the potentials put them, and those tagged 2 moved as one body. A threshold shift is the vacuum step of a blank, which is the same stack with a layer of HfO₂, less this stack's. The learned potential is poor for open 4f shells, so it melted Y in place of Eu, and only the DFT relaxation tells the two apart. There Eu is trivalent, with its 4f electrons held in the core, so their levels are left out of the gap. Our DFT code has no PAW file of Eu, Gd or Yb with 4f in the core, so VASP calculated these cells. The undoped ones are our DFT code's.", "check_against_measurements": "This method missed its check: for six elements, differences between mean shifts were 0.32 V off, where 0.25 was allowed and predicting no change gives 0.44. That supports a large change's direction, and not its size. The other quantities are unchecked. No measured shift was compared for Eu.", "limits": "There is no silicon channel, gate metal or fixed charge, and the layer was put at the interface by hand. The potentials have no explicit long-range electrostatics. PET-MAD's energies favour large dipoles more than r²SCAN's do, so it probably exaggerates differences between layers. The slab's free faces can set its gap. The melt's height is fixed by an assumed volume for each oxide, which the added thickness mostly repeats.", "note": "This is one small glass. Its step scatters from glass to glass by 0.6 to 1.2 V, depending on the layer, so only the mean of many is a prediction. A state's shares are of its weight inside VASP's PAW spheres, and another division would give other shares.", "zero_of_the_shifts": "The blank only adds HfO₂ to HfO₂, which should shift nothing, yet its vacuum step lies 0.26 ± 0.05 V from that of the stack with no layer, for an unknown cause. So the zero of these shifts is unsure by about that much, and those from the blank were mostly more negative than the measured ones.", "threshold_shift_of_all_cells_V": {"mean": -0.536, "standard_error": 0.068, "cells": 127, "mean_from_the_stack_with_no_layer": -0.275}, "r2SCAN": {"vacuum_step_hafnia_less_silica_eV": -1.085, "slab_gap_eV": 4.128, "highest_filled_state_shares": {"O": 0.89, "Si": 0.0, "Hf": 0.02, "Eu": 0.06, "La": 0.03}, "lowest_empty_state_shares": {"O": 0.15, "Si": 0.0, "Hf": 0.85, "Eu": 0.0, "La": 0.0}, "threshold_shift_V": -0.297, "largest_force_left_eV_per_angstrom": 0.611, "dopants": {"Eu": {"effective_coordination_number": 5.21, "oxygen_bond_angstrom": 2.319, "share_of_its_oxygens_on_Si": 0.39, "share_of_its_oxygens_on_Hf": 0.5}, "La": {"effective_coordination_number": 4.93, "oxygen_bond_angstrom": 2.416, "share_of_its_oxygens_on_Si": 0.42, "share_of_its_oxygens_on_Hf": 0.37}}, "Si_O_Si_bridges": 42, "oxygens_on_one_Si": 12, "O_O_bonds": 0}, "structure_from_the_learned_potentials": {"cell_angstrom": [10.5, 10.5, 30.0], "elements": "O O O O O O O O Si O Si O O O Si O Si O O Si O Si O O Si Si Si O O O Si O O O Si O Si O O O Si O O O O O O O O Si Si Si Si O Si O O O O Si O O Si O Si O Si O O O Si Si Hf O O Hf Hf O O O O Hf O O O O O Hf O Hf O O O O Hf O O Hf O Hf O Hf O O O O O O Hf O O O O Hf Hf Hf O Hf O O Hf O O O Hf O Hf O O O Hf Hf O O Hf O Hf O O O Hf O Hf O Eu O Eu O O Eu O O La O O O La La O La O Eu O O", "tags": "00101010110110110010100000011110010101010110100010100010111100111010101121212222121221211112112121121212221122221211212211212212212211211112121111111111111111111111", "positions_angstrom": [[5.346, 7.885, 5.804], [6.791, 5.822, 6.205], [8.652, 9.74, 10.238], [0.037, 2.566, 7.02], [6.011, 2.83, 12.034], [3.437, 4.273, 8.439], [5.757, 7.21, 16.831], [1.665, 0.792, 6.052], [3.66, 8.756, 11.665], [8.123, 1.952, 10.561], [1.586, 2.216, 6.814], [7.521, 4.499, 10.493], [10.078, 7.547, 12.048], [2.336, 8.826, 7.55], [7.718, 0.559, 9.851], [1.65, 3.489, 10.073], [7.77, 0.373, 6.653], [4.191, 5.452, 6.18], [4.661, 1.405, 14.062], [1.474, 7.513, 8.027], [4.174, 1.801, 16.504], [8.383, 5.905, 6.474], [7.542, 0.557, 8.248], [5.347, 9.317, 8.0], [9.937, 8.491, 6.264], [5.214, 8.133, 9.115], [2.143, 9.734, 6.189], [10.395, 4.254, 17.1], [3.352, 7.474, 15.082], [3.954, 8.386, 10.079], [9.118, 8.06, 13.35], [5.153, 6.782, 8.2], [8.458, 3.424, 8.339], [0.198, 3.359, 12.106], [2.932, 2.97, 9.254], [6.461, 10.449, 10.782], [5.375, 6.476, 6.603], [8.512, 7.058, 14.466], [8.534, 5.994, 8.099], [2.137, 8.123, 12.017], [9.028, 3.075, 6.841], [0.22, 0.784, 16.61], [9.959, 4.934, 9.979], [8.937, 9.77, 6.354], [1.314, 5.678, 11.594], [9.098, 7.178, 5.727], [3.725, 9.862, 5.748], [1.899, 6.135, 7.247], [7.736, 8.617, 12.512], [8.52, 4.809, 9.21], [7.349, 9.039, 10.989], [2.922, 4.879, 7.008], [5.168, 9.394, 6.372], [10.449, 7.977, 7.718], [0.981, 1.577, 15.392], [0.84, 8.941, 5.485], [6.56, 7.958, 10.071], [10.12, 4.38, 14.498], [9.948, 9.222, 14.151], [9.83, 3.215, 13.438], [6.382, 10.398, 5.939], [2.355, 1.893, 8.2], [0.984, 7.275, 11.251], [4.043, 2.254, 10.105], [3.844, 0.776, 15.307], [8.192, 1.866, 6.145], [7.457, 3.151, 11.462], [2.261, 3.598, 6.216], [1.311, 7.366, 9.661], [8.988, 4.465, 5.99], [0.632, 4.344, 10.912], [0.707, 4.418, 15.742], [3.914, 2.412, 24.09], [9.704, 9.685, 19.332], [2.625, 4.166, 24.46], [5.52, 7.617, 19.033], [1.248, 4.164, 22.99], [0.126, 9.415, 22.693], [7.906, 5.908, 22.499], [7.9, 9.409, 22.499], [4.394, 9.218, 18.648], [3.91, 9.412, 24.09], [6.754, 4.224, 20.868], [5.379, 5.913, 22.692], [5.064, 7.662, 24.511], [9.242, 4.156, 20.399], [2.652, 9.413, 22.507], [5.589, 4.302, 19.035], [1.51, 2.551, 18.821], [0.256, 4.342, 19.064], [3.978, 4.01, 20.25], [7.87, 7.661, 24.451], [7.139, 0.592, 20.795], [4.221, 5.993, 18.753], [1.247, 7.665, 22.992], [4.399, 9.862, 15.782], [2.619, 0.663, 24.462], [3.035, 9.453, 20.204], [1.521, 5.99, 18.862], [3.916, 5.912, 24.088], [10.291, 8.028, 17.105], [6.499, 4.164, 22.985], [3.913, 0.845, 20.026], [10.311, 7.665, 24.515], [5.066, 4.163, 24.512], [2.622, 7.666, 24.463], [1.68, 9.402, 18.663], [1.542, 7.706, 20.798], [9.159, 9.412, 24.083], [2.656, 5.916, 22.506], [0.128, 2.415, 22.694], [5.375, 9.415, 22.695], [1.485, 4.247, 20.853], [9.161, 2.414, 24.083], [4.249, 1.864, 12.044], [0.465, 0.706, 18.869], [5.062, 0.664, 24.514], [2.76, 2.401, 20.414], [7.869, 0.665, 24.448], [10.309, 0.664, 24.512], [0.211, 7.774, 19.169], [7.454, 9.217, 15.922], [7.872, 4.166, 24.46], [6.877, 5.902, 18.854], [6.492, 0.664, 22.982], [7.903, 2.422, 22.5], [8.043, 9.266, 20.397], [0.131, 5.916, 22.699], [10.313, 4.162, 24.514], [1.398, 0.665, 20.76], [1.246, 0.664, 22.99], [9.16, 5.912, 24.086], [6.522, 2.502, 18.92], [9.301, 7.643, 20.715], [6.495, 7.664, 22.982], [4.055, 7.677, 20.595], [2.876, 5.973, 20.372], [4.613, 7.778, 12.538], [10.241, 1.79, 14.248], [2.654, 2.41, 22.508], [8.188, 5.926, 20.399], [5.376, 2.415, 22.694], [7.912, 2.468, 20.353], [9.396, 1.857, 19.187], [8.165, 7.354, 16.771], [8.301, 3.228, 12.908], [3.992, 5.852, 16.522], [2.2, 0.569, 14.966], [3.223, 3.378, 12.661], [8.704, 0.295, 15.473], [7.146, 1.628, 15.97], [9.48, 6.119, 18.779], [5.611, 8.234, 14.656], [1.606, 3.029, 15.588], [1.752, 5.616, 15.55], [4.935, 5.113, 14.631], [5.727, 0.46, 17.832], [3.299, 5.611, 13.231], [7.14, 8.9, 18.629], [1.466, 8.533, 15.642], [3.691, 10.325, 11.983], [5.688, 3.077, 15.265], [6.723, 7.638, 20.837], [5.253, 4.131, 17.113]]}, "structure_after_r2SCAN": {"cell_angstrom": [10.5, 10.5, 30.0], "elements": "O O O O O O O O Si O Si O O O Si O Si O O Si O Si O O Si Si Si O O O Si O O O Si O Si O O O Si O O O O O O O O Si Si Si Si O Si O O O O Si O O Si O Si O Si O O O Si Si Hf O O Hf Hf O O O O Hf O O O O O Hf O Hf O O O O Hf O O Hf O Hf O Hf O O O O O O Hf O O O O Hf Hf Hf O Hf O O Hf O O O Hf O Hf O O O Hf Hf O O Hf O Hf O O O Hf O Hf O Eu O Eu O O Eu O O La O O O La La O La O Eu O O", "tags": "00101010110110110010100000011110010101010110100010100010111100111010101121212222121221211112112121121212221122221211212211212212212211211112121111111111111111111111", "positions_angstrom": [[5.346, 7.885, 5.804], [6.791, 5.822, 6.205], [8.646, 9.772, 10.223], [0.037, 2.566, 7.02], [5.956, 2.974, 12.008], [3.437, 4.273, 8.439], [6.082, 7.244, 16.584], [1.665, 0.792, 6.052], [3.666, 8.785, 11.584], [8.065, 1.97, 10.56], [1.586, 2.216, 6.814], [7.584, 4.535, 10.536], [10.101, 7.566, 11.823], [2.336, 8.826, 7.55], [7.698, 0.575, 9.846], [1.684, 3.477, 10.102], [7.77, 0.373, 6.653], [4.191, 5.452, 6.18], [5.102, 1.119, 13.755], [1.474, 7.513, 8.027], [4.504, 1.8, 16.11], [8.383, 5.905, 6.474], [7.542, 0.557, 8.248], [5.347, 9.317, 8.0], [9.937, 8.491, 6.264], [5.214, 8.133, 9.115], [2.143, 9.734, 6.189], [10.704, 4.4, 16.844], [3.691, 7.309, 14.859], [3.912, 8.371, 10.01], [9.262, 8.086, 13.174], [5.153, 6.782, 8.2], [8.458, 3.424, 8.339], [0.013, 3.327, 11.923], [2.932, 2.97, 9.254], [6.439, 10.447, 10.774], [5.375, 6.476, 6.603], [8.812, 6.982, 14.248], [8.534, 5.994, 8.099], [2.214, 8.026, 12.034], [9.028, 3.075, 6.841], [0.797, 0.913, 16.381], [10.011, 4.962, 9.867], [8.937, 9.77, 6.354], [1.323, 5.633, 11.586], [9.098, 7.178, 5.727], [3.725, 9.862, 5.748], [1.899, 6.135, 7.247], [7.794, 8.596, 12.455], [8.52, 4.809, 9.21], [7.352, 9.043, 10.962], [2.922, 4.879, 7.008], [5.168, 9.394, 6.372], [10.449, 7.977, 7.718], [1.305, 1.724, 15.06], [0.84, 8.941, 5.485], [6.566, 7.963, 10.044], [10.131, 4.384, 14.325], [10.149, 9.259, 13.87], [9.818, 3.169, 13.342], [6.382, 10.398, 5.939], [2.355, 1.893, 8.2], [1.051, 7.227, 11.209], [4.095, 2.265, 10.045], [4.088, 0.741, 14.973], [8.192, 1.866, 6.145], [7.433, 3.171, 11.467], [2.261, 3.598, 6.216], [1.39, 7.335, 9.64], [8.988, 4.465, 5.99], [0.616, 4.345, 10.853], [0.859, 4.545, 15.404], [4.574, 2.605, 23.687], [10.273, 9.943, 18.935], [3.285, 4.358, 24.057], [6.084, 7.802, 18.663], [1.909, 4.357, 22.587], [0.786, 9.607, 22.291], [8.566, 6.1, 22.097], [8.561, 9.602, 22.096], [4.977, 9.401, 18.32], [4.571, 9.605, 23.688], [7.411, 4.437, 20.484], [6.04, 6.106, 22.29], [5.725, 7.855, 24.108], [9.882, 4.37, 20.092], [3.313, 9.605, 22.105], [6.26, 4.473, 18.675], [2.182, 2.736, 18.428], [0.86, 4.47, 18.725], [4.65, 4.11, 19.88], [8.531, 7.854, 24.049], [7.771, 0.802, 20.413], [4.92, 6.106, 18.537], [1.908, 7.858, 22.589], [4.212, 9.73, 15.489], [3.28, 0.855, 24.059], [3.634, 9.626, 19.849], [2.271, 6.031, 18.348], [4.576, 6.105, 23.685], [10.725, 8.263, 16.752], [7.16, 4.357, 22.582], [4.542, 1.026, 19.656], [10.971, 7.858, 24.112], [5.727, 4.356, 24.11], [3.283, 7.858, 24.061], [2.261, 9.582, 18.34], [2.134, 7.823, 20.375], [9.819, 9.605, 23.68], [3.316, 6.109, 22.104], [0.789, 2.607, 22.291], [6.035, 9.607, 22.292], [2.132, 4.427, 20.473], [9.821, 2.606, 23.681], [4.263, 1.808, 11.953], [1.121, 0.907, 18.503], [5.722, 0.856, 24.112], [3.397, 2.594, 20.038], [8.529, 0.858, 24.045], [10.97, 0.856, 24.109], [0.778, 8.043, 18.78], [7.749, 9.125, 15.554], [8.532, 4.358, 24.058], [7.571, 6.076, 18.424], [7.152, 0.857, 22.58], [8.563, 2.614, 22.097], [8.611, 9.474, 19.983], [0.792, 6.108, 22.296], [10.974, 4.355, 24.111], [2.052, 0.856, 20.392], [1.906, 0.857, 22.587], [9.821, 6.104, 23.683], [7.234, 2.702, 18.576], [9.889, 7.902, 20.301], [7.155, 7.857, 22.579], [4.636, 7.86, 20.229], [3.479, 6.131, 19.986], [4.757, 7.937, 12.403], [10.419, 1.805, 14.096], [3.314, 2.603, 22.105], [8.838, 6.133, 20.025], [6.037, 2.607, 22.292], [8.589, 2.68, 20.001], [10.131, 2.139, 18.893], [8.602, 7.281, 16.495], [8.228, 3.135, 12.965], [4.239, 5.764, 16.378], [2.487, 0.807, 14.44], [3.239, 3.239, 12.662], [9.16, 0.176, 15.529], [7.52, 1.573, 15.78], [10.229, 6.288, 18.525], [5.851, 8.296, 14.498], [1.83, 3.215, 15.245], [1.806, 5.78, 15.051], [5.126, 5.029, 14.397], [6.13, 0.8, 17.642], [3.537, 5.562, 13.024], [7.707, 9.088, 18.238], [1.918, 8.596, 15.161], [3.535, 10.356, 11.814], [6.098, 3.028, 14.817], [7.337, 7.814, 20.445], [5.732, 4.086, 16.829]]}, "run_times": ["melt and quench of 2 cells with the learned potential PET-MAD, 64 runs (164 atoms): 2,066 to 4,894 s each on 4 vCPUs (AMD EPYC, Intel Xeon).", "r²SCAN relaxation in VASP, 127 runs (164 atoms): 2,316 to 6,812 s each on 16 vCPUs (AMD EPYC, Intel Xeon).", "HSE06 single point in VASP, 4 runs (164 atoms): 1,960 to 2,099 s each on 16 vCPUs (AMD EPYC)."]}